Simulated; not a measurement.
{"formula": "Lu(SeO3)F", "space_group": "P2_1/m", "property": "point defect", "of": {"defect": "interstitial F"}, "method": {"name": "HSE06 supercell at one k-point, with the atoms held where r²SCAN left them after a search in PBEsol, and corrected for its size", "program": "VASP 6.6.1, with our DFT code for the band gap and the permittivities, and pydefect 0.10.1 for the correction", "known_error": "This sort of defect wasn't checked systematically, but donors' levels deeper than 0.1 eV were 0.3 eV from measured ones on average, and anion vacancies' 0.5 eV; it binds localised holes less deeply than our study in r²SCAN, by up to 2 eV in the widest gaps."}, "notes": ["Charges from +1 to −1 were calculated, in a supercell of 48 atoms whose images lie 9.5 Å apart. There, at one mean-value k-point, away from Γ, VASP relaxed nine defect structures with PBEsol, and then, with r²SCAN, the best at each charge that the defect held. A relaxation stops, often at its first step in the second functional, once it is predicted to gain under 4 meV more in the first or 8 meV in the second, and that gain is counted. One that runs out of steps may have up to 50 meV left. The size correction (after Kumagai and Oba) uses a static permittivity of 4.9 to 10.1 by axis.", "Only its likeliest places were calculated, so a lower one may have been missed. Only the nearest neighbours are listed, so longer bonds may be left out.", "The remaining notes are on the crystal's structure and ground state.", "The gap in r²SCAN is typically 20 to 30% too narrow, by our tests."], "caution": "Some of these results are doubtful; see the notes after them.", "values": {"host_band_gap_eV": 5.41, "stable_charges": [1, -1], "transition_levels": [{"charges": "+1/-1", "above_valence_band_eV": 1.17, "below_conduction_band_eV": 4.24}]}, "structure": {"cell": {"a": 4.304, "b": 6.89, "c": 6.485, "beta": 95.08}, "sites": [["Lu", "2e", 0.0382, 0.25, 0.129], ["Se", "2e", 0.8181, 0.25, 0.6472], ["O", "2e", 0.0809, 0.25, 0.4732], ["O", "4f", 0.0499, 0.5725, 0.1796], ["F", "2e", 0.5372, 0.25, 0.1368]], "relaxed_in": "r²SCAN", "starting_structure": "a calculated one from the Materials Project"}, "ground_state": {"method": "r²SCAN", "program": "our DFT code", "energy_above_hull_meV_per_atom": 2, "magnetic_order": "none"}, "notes_on_the_results": {"notes": ["VASP then ran HSE06 on four of the defect's structures and on the perfect cell, with the atoms held. Those are the states that were stable in r²SCAN or might become so, and the hybrid hasn't tested any other charge. The valence-band top is the perfect cell's highest level, moved by r²SCAN's step from its k-point to the true top, and the gap of 5.4 eV is HSE06's by our DFT code.", "As the Fermi level rises through the gap, the defect's charge goes from +1 to −1. (+1/−1) lies 1.17 eV above the valence-band top and 4.24 eV below the conduction-band bottom. It takes more than one electron at once (negative U), and there the charge 0 lies 0.40 eV higher.", "Counting from the valence-band top, the study from r²SCAN's energies, in the same gap, has (+1/0) unsettled at 0.83 eV; (0/−1) at 1.30 eV. That study's energy at a charge of 0 isn't plain r²SCAN's, whose self-interaction tends to spread a carrier. The trapped hole's energy is taken from its orbital, as calculated in the same structure without that carrier.", "At a charge of −1, it has 2 Lu at 2.24 Å, 1 F at 2.37 Å and 1 O at 2.69 Å, and one F atom has moved 1.2 Å away from it. At a charge of +1, it has 2 Lu at 2.21 to 2.34 Å, 2 O at 2.57 Å and 1 Se at 2.62 Å, and one O atom has moved 1.7 Å away from it.", "At a charge of +1, HSE06 leaves a force of 1.0 eV/Å, net of any in the perfect cell, on an atom, so that state might gain up to some tenths of an eV by relaxing. With self-interaction taken out, the study in r²SCAN traps a hole 1.30 eV from the valence-band top, at a charge of 0. Methods can differ by half an eV or more on such a carrier, even on one structure.", "HSE06 often makes so wide a gap too narrow, by a few tenths of an eV or, in the widest, by over 2 eV, so levels may lie further from one edge or both than is given, and one just inside the true gap may be missed.", "Another form of this crystal is 1 meV per atom lower, so this one may be unstable to a distortion that this supercell can't hold."]}, "run_times": {"this_property": ["Our DFT code, r²SCAN single point (12 atoms, 48 k-points): 7 s on 4 vCPUs (AMD EPYC).", "Our DFT code, HSE06 single point with band energies (12 atoms, 36 k-points, bands at 2 k-points): 46 s on 16 vCPUs (Intel Xeon).", "Our DFT code, r²SCAN single point with band energies (12 atoms, 112 k-points, bands at 4 k-points): 7 s on 4 vCPUs (AMD EPYC).", "Our DFT code, r²SCAN DFPT Γ-point phonons, permittivity and Born charges with their ground state (12 atoms, 48 k-points, further k-points of its own for the field's response): 30 s on 16 vCPUs (AMD EPYC).", "pydefect, finite-size charge corrections, 20 runs: 2 to 4 s each on 4 vCPUs (AMD EPYC), summing to 49 s.", "Its runs, timed or not, include those on the perfect crystal, and the semilocal search for the defect's structures."]}}